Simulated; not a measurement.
{"formula": "MnIr2Al8", "space_group": "Immm", "property": "Mössbauer parameters", "of": {"nucleus": "193Ir"}, "method": {"name": "r²SCAN", "program": "dft", "known_error": "These runs use the DFT code's usual PAW data, as the ground state did."}, "notes": ["The hyperfine field rests on the calculated magnetic order, leaves out its orbital and dipolar parts, which can be as large, and isn't given as a value. It has hardly been tested at this nucleus, and may be several times off.", "Spin–orbit coupling is left out, which can move the gradients at and beside Ir. In our tests it moved some heavy elements' by next to nothing, and Bi's in Bi₂Se₃ by over half.", "The gradients are those of the magnetic state, whose order, uneven filling of the orbitals or slight distortion can give a site a gradient or an asymmetry that the structure's symmetry forbids.", "The remaining notes are on the crystal's structure and ground state.", "r²SCAN can give a metal moments that are too large, or that the real one lacks, and can choose the wrong order."], "structure": {"cell": {"a": 3.983, "b": 7.363, "c": 11.132}, "sites": [["Mn", "2a", 0, 0, 0], ["Ir", "4i", 0, 0, 0.3026], ["Al", "4h", 0, 0.1881, 0.5], ["Al", "4j", 0.5, 0, 0.148], ["Al", "8l", 0, 0.2768, 0.1585]], "relaxed_in": "r²SCAN", "starting_structure": "a calculated one from the Alexandria database"}, "values": {"sites": {"Ir": {"isomer_shift_mm_per_s": 0.56, "quadrupole_splitting_mm_per_s": -2.16, "Vzz_1e21_V_per_m2": -13.2, "asymmetry": 0.64, "Vzz_axis": "along b", "contact_hyperfine_field_T": null}}}, "ground_state": {"method": "r²SCAN", "program": "dft", "energy_above_hull_meV_per_atom": 29, "magnetic_order": "antiferromagnetic"}, "notes_on_the_results": {"notes": ["The parameters are for atoms at rest. Velocities are for the γ ray of 73 keV. The splitting has the sign of eQVzz, for the ground level's tabulated quadrupole moment Q of +751 mb (Stone, IAEA, INDC(NDS)-0833, 2021).", "At Ir the calculation gives a contact hyperfine field of size 20.9 T.", "By Löwdin's projections in the DFT code, Ir's d orbitals hold 8.20 electrons, and dxy + dx²−y² − (dxz + dyz)/2 − dz² is −0.01, with z along the axis of Vzz. These counts move charge from anions to cations, so they compare only between sites with like neighbours, and to about 0.03 electron. A positive imbalance makes Vzz more positive, but uneven p orbitals, which aren't counted, often outweigh it.", "The isomer shift is against Ir metal, from the density at the nucleus by a straight line that is fitted to the measured shifts of 7 sites. So few sites make the known error itself unsure, and five of them are complex ions, which we calculated in salts of our own choice."]}, "run_times": {"this_property": ["r²SCAN single point with electric field gradients (22 atoms, 576 k-points, spin-polarised): 1.9 min on 16 vCPUs (Intel Xeon).", "r²SCAN single point with electric field gradients on a coarser k-mesh as a check (22 atoms, 320 k-points, spin-polarised): 32 s on 16 vCPUs (Intel Xeon).", "r²SCAN single point (22 atoms, 320 k-points, spin-polarised): 56 s on 16 vCPUs (AMD EPYC).", "Together these used 54 vCPU-minutes."]}}